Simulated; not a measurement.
{"formula": "RbNa2I3", "space_group": "Immm", "property": "Bader charges", "method": {"name": "r²SCAN+rVV10, with Bader's analysis of the density", "program": "our DFT code", "known_error": "In our tests on over 100 crystals, our DFT code's and VASP's mean charges of an element differed by 0.01 e in the median, and by about 0.3 e at most, in perchlorates, where our DFT code's match a calculation with all the electrons."}, "notes": ["A Bader charge is not an oxidation state: in a salt it's usually smaller, and in an alloy it also counts how the atoms share the space.", "Our own script averages the atoms' charges, and gives any maximum of the density on a bond between two like atoms of a non-metal or metalloid to those atoms.", "The values leave out spin–orbit coupling.", "The remaining notes are on the crystal's structure and ground state.", "The gap of a halide in r²SCAN+rVV10 is typically 25 to 35% too narrow, by our tests.", "With spin–orbit coupling a gap in r²SCAN+rVV10 is usually too narrow, so it needn't be nearer the real one than the gap without."], "structure": {"cell": {"a": 4.638, "b": 6.285, "c": 16.276}, "sites": [["Rb", "2a", 0, 0, 0], ["Na", "4i", 0, 0, 0.3116], ["I", "2c", 0.5, 0.5, 0], ["I", "4j", 0.5, 0, 0.1844]], "relaxed_in": "r²SCAN+rVV10", "starting_structure": "a calculated one, made by putting other elements into a structure from the Materials Project or the Crystallography Open Database and relaxing it with the learned potential PET-OMat"}, "values": {"mean_charges_e": {"Rb": 0.84, "Na": 0.86, "I": -0.86}, "mean_basin_volumes_Å3": {"Rb": 31.3, "Na": 10.7, "I": 59.5}}, "ground_state": {"method": "r²SCAN+rVV10", "program": "our DFT code", "energy_above_hull_meV_per_atom": 43, "magnetic_order": "none"}, "notes_on_the_results": {"notes": ["The basins leave out 3% of the cell, where the density is under 0.001 electrons per bohr³."]}, "run_times": {"this_property": ["Our DFT code, r²SCAN+rVV10 single point with Bader charges (6 atoms, 200 k-points): 24 s on 4 vCPUs (Intel Xeon)."]}}